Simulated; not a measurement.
{"formula": "ScAu5", "space_group": "C2/m", "property": "Mössbauer parameters", "of": {"nucleus": "197Au"}, "method": {"name": "r²SCAN", "program": "dft", "known_error": "Those of linear gold(I) were 11 to 38% too small, and those of square-planar gold(III) up to 1.9 mm/s off, most of all where the measured one is near zero."}, "notes": ["Spin–orbit coupling is left out, which can move the gradients at and beside Au. In our tests it moved some heavy elements' by next to nothing, and Bi's in Bi₂Se₃ by over half."], "values": {"sites": {"Au1": {"isomer_shift_mm_per_s": null, "quadrupole_splitting_mm_per_s": 1.05, "Vzz_1e21_V_per_m2": 9.84, "asymmetry": 0.11, "Vzz_axis": "at 70° to its shortest bond (to Au)"}, "Au2": {"isomer_shift_mm_per_s": null, "quadrupole_splitting_mm_per_s": -0.56, "Vzz_1e21_V_per_m2": -5.19, "asymmetry": 0.27, "Vzz_axis": "at 83° to its shortest bond (to Sc)"}, "Au3": {"isomer_shift_mm_per_s": null, "quadrupole_splitting_mm_per_s": -0.79, "Vzz_1e21_V_per_m2": -7.37, "asymmetry": 0.21, "Vzz_axis": "at 46° to its shortest bond (to Au)"}}}, "structure": {"cell": {"a": 9.285, "b": 4.053, "c": 5.957, "beta": 106.91}, "sites": [["Sc", "2a", 0, 0, 0], ["Au", "2c", 0, 0, 0.5], ["Au", "4i", 0.3322, 0, 0.1646], ["Au", "4i", 0.3402, 0, 0.6717]], "relaxed_in": "r²SCAN", "starting_structure": "a calculated one from the Alexandria database"}, "ground_state": {"method": "r²SCAN", "program": "dft", "energy_above_hull_meV_per_atom": 63, "magnetic_order": "none"}, "notes_on_the_results": {"notes": ["The parameters are for atoms at rest. Velocities are for the γ ray of 77.3 keV. The splitting has the sign of eQVzz, for the ground level's tabulated quadrupole moment Q of +547 mb (Stone, IAEA, INDC(NDS)-0833, 2021). A site's number counts its element's sites in the structure's order.", "At Au1 the isomer shift comes out as +0.94 mm/s.", "At Au2 the isomer shift comes out as +1.93 mm/s.", "At Au3 the isomer shift comes out as +1.21 mm/s.", "By Löwdin's projections in the DFT code, Au1's d orbitals hold 9.73 electrons, and dxy + dx²−y² − (dxz + dyz)/2 − dz² is +0.03, with z along the axis of Vzz; Au2's d orbitals hold 9.69 electrons, and dxy + dx²−y² − (dxz + dyz)/2 − dz² is −0.02, with z along the axis of Vzz; Au3's d orbitals hold 9.72 electrons, and dxy + dx²−y² − (dxz + dyz)/2 − dz² is −0.02, with z along the axis of Vzz. These counts move charge from anions to cations, so they compare only between sites with like neighbours, and to about 0.03 electron. A positive imbalance makes Vzz more positive, but uneven p orbitals, which aren't counted, often outweigh it.", "The isomer shift is against a source in Pt, from the density at the nucleus by a straight line that is fitted to the measured shifts of 12 sites. It misses those by nearly a fifth of their range, so the shift isn't given as a value."]}, "run_times": {"this_property": ["r²SCAN single point with electric field gradients (6 atoms, 3,840 k-points): 64 s on 16 vCPUs (Intel Xeon).", "r²SCAN single point with electric field gradients on a coarser k-mesh as a check (6 atoms, 1,944 k-points): 97 s on 4 vCPUs (Intel Xeon).", "r²SCAN single point (6 atoms, 972 k-points): 41 s on 4 vCPUs (AMD EPYC).", "Together these used 26 vCPU-minutes."]}}